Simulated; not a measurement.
{"formula": "NaCeScCl6", "space_group": "C2/c", "property": "refractive index and optical absorption", "method": {"name": "r²SCAN+U by independent particles, moved to HSE06's gap, without excitons, local fields, phonons or spin–orbit coupling", "program": "dft", "known_error": "We have no test on magnets, and in our tests on 54 other crystals with direct gaps over 1.2 eV, it missed the refractive index measured below the gap by 3% on average."}, "notes": ["Spin–orbit coupling, which is left out, splits a partly filled f shell, and may change the gap and this spectrum markedly.", "The onsets share the error of HSE06's gap. We have no test on such magnets, and in our tests on 44 magnetic insulators of 3d metals HSE06 missed the measured gap by 0.7 eV on average.", "Coordinates of k are in the reciprocal axes of the conventional cell.", "The remaining notes are on the crystal's structure and ground state.", "r²SCAN+U can choose the wrong magnetic order, or give one to a crystal that really has none."], "caution": "Some of these results are doubtful; see the notes after them.", "values": {"refractive_index_at_long_wavelengths": 1.89, "electronic_permittivity": 3.59, "refractive_index_at_589_nm": 1.74, "refractive_index_at_589_nm_by_polarisation": {"along b": 1.7, "along c": 1.74, "perpendicular to the bc plane": 1.79}, "birefringence_at_long_wavelengths": 0.444, "birefringence_at_589_nm": 0.083, "abbe_number": null, "onset_of_direct_absorption_at_1_per_μm_eV": 1.5, "onset_above_band_gap_eV": 0.11, "onset_of_direct_absorption_at_10_per_μm_eV": 1.51, "direct_absorption_at_589_nm_per_μm": 0.49, "efficiency_of_an_ideal_solar_cell_0.5_μm_thick_by_direct_absorption_percent": 21.1}, "structure": {"cell": {"a": 6.91, "b": 11.62, "c": 12.365, "beta": 91.04}, "sites": [["Na", "4a", 0, 0, 0], ["Ce", "4e", 0, 0.3457, 0.25], ["Sc", "4e", 0, 0.6577, 0.25], ["Cl", "8f", 0.1513, 0.1791, 0.6322], ["Cl", "8f", 0.1581, 0.4833, 0.6213], ["Cl", "8f", 0.193, 0.1675, 0.1326]], "relaxed_in": "r²SCAN+U (U = 1 eV on Ce)", "starting_structure": "a calculated one from the Alexandria database"}, "ground_state": {"method": "r²SCAN+U", "program": "dft", "energy_above_hull_meV_per_atom": 42, "magnetic_order": "ferromagnetic", "kind_of_order_is_decided_in_this_method": false}, "notes_on_the_results": {"notes": ["Every transition is moved up by 0.96 eV, which makes the least direct gap 1.50 eV, as in HSE06. The band gap in HSE06 is 1.39 eV, and without phonons nothing is absorbed between the two.", "The transition across r²SCAN+U's least direct gap, at a point near k = (0.37, 0.04, −0.46), is weak: its Kane energy 2|p|²/m is 0.04 eV, as a mean over polarisations. Several states lie at each end, and the Kane energy is summed over those at one end. No transition at that point up to 3.0 eV higher has a mean Kane energy of 1 eV. But absorption is strong just above that gap, so the transition across the least direct gap doesn't describe the edge.", "Some polarisation reaches 1 per μm at 1.50 eV, and at 1.69 eV all of them do, a spread of 0.19 eV. The first polarisation lies along b and the last nearly perpendicular to the ab plane, 90° apart.", "Up to 8 eV, the mean ε₂, smoothed by 0.1 eV, has peaks of 3.2 at 1.6 eV, 2.6 at 3.1 eV and 2.6 at 7.0 eV.", "Light of 589 nm lies above the direct gap, so the index there is the real part of a complex one, which we haven't tested and which can change fast with the wavelength. The mean index rises by 0.3080 from 656 to 486 nm, for an Abbe number of 2.4, which doesn't count, since the crystal absorbs at or near those wavelengths.", "Sunlight (AM1.5G) offers 33.2 mA/cm² above the band gap of 1.39 eV, of which a film 500 nm thick on a mirror, with no reflection at its front, absorbs 21.1 by direct transitions. With only the radiative loss of a perfect absorber with that gap, a film's efficiency would be 21.1%. That is as uncertain as the absorption near the edge.", "The shift exceeds the gap that it corrects, so the strength of the absorption near the edge is uncertain. Where that absorption is strong, the index is uncertain too, even at long wavelengths. In a magnet one shift for all transitions is crude, and those within an ion's own shell, which colour many such crystals, are missing. r²SCAN+U misplaces the f levels of Ce, so the transitions from or to them are unreliable.", "The remaining notes are on the crystal's structure and ground state.", "The crystal's relaxation began in space group P-31c with 18 atoms in the primitive cell, and didn't keep that symmetry.", "The magnetic order is undecided, since the lowest states are too close to rank with confidence.", "The gap depends on the order: in r²SCAN+U and on the same k-points, another state, with opposed spins and no net moment, has a gap that is 0.10 eV wider.", "The crystal has moments on Sc, which has no U, and in our tests on such compounds the gap in r²SCAN+U was typically a third of HSE06's."]}, "run_times": {"this_property": ["HSE06 single point with band energies (18 atoms, 18 k-points, bands at 6 k-points, spin-polarised): 23 min on 16 vCPUs (Intel Xeon).", "r²SCAN+U single point with independent-particle optics, 2 runs (18 atoms, 96 k-points, spin-polarised): 2.3 min (1 k-point for the optics, 62 empty bands) and 30 min (123 empty bands, k·p interpolation between the k-points) on 16 vCPUs (Intel Xeon).", "Together these used 15 vCPU-hours."]}}